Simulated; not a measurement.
{"formula": "CuFe2O4", "space_group": "Imma", "property": "magnetic ground state among collinear orders", "method": {"name": "r²SCAN+U (U = 2.5 eV on Fe)", "program": "dft", "known_error": "On oxides and halides with a U in our tests, it told rightly whether a magnet has a net moment or is an antiferromagnet in 158 of 184, missed measured ordered moments by 0.3 μB on average, and gave an order to 10 of 11 that really have none. Its competing phases and elements may have used any of our builds. Put on one zero, their energies agreed within 0.13 meV per atom in nine of ten, but about one magnetic run in fifty ended in another state."}, "notes": ["The moments are spins alone, and a site's is that within a sphere whose radius is about 0.4 of its atom's shortest bond.", "A label such as Fe1 counts that element's sites, in the structure's order.", "r²SCAN binds monovalent Cu in oxides too weakly against divalent Cu and the metal, by about 0.1 eV for each Cu atom in our test against measurement. So it makes Cu₂O unstable against CuO and Cu, though the real one is stable."], "caution": "Some of these results are doubtful; see the notes after them.", "structure": {"cell": {"a": 5.76, "b": 5.819, "c": 8.852}, "sites": [["Cu", "4c", 0.25, 0.25, 0.25], ["Fe", "4a", 0, 0, 0], ["Fe", "4e", 0, 0.25, 0.6403], ["O", "8h", 0, 0.0194, 0.2352], ["O", "8i", 0.2361, 0.25, 0.9834]], "relaxed_in": "r²SCAN+U (U = 2.5 eV on Fe)", "starting_structure": "a calculated one from the Open Quantum Materials Database"}, "values": {"magnetic_order": "ferrimagnetic", "kind_of_order_is_decided_in_this_method": true, "net_moment_μB_per_formula_unit": 1.0, "magnetisation_T": 0.16, "site_moments_μB": {"Cu": 0.63, "Fe1": 3.94, "Fe2": -3.71, "O1": 0.1, "O2": 0.05}, "list_of_orders": [{"order": "the ground state's order (spins opposed in none of the Cu–Cu pairs at 2.89 Å, none of the Fe1–Fe1 pairs at 2.94 Å, none of the Cu–Fe1 pairs at 3.03 Å and all of the Cu–Fe2 pairs at 3.42 Å)", "energy_meV_per_magnetic_atom": -178}, {"order": "spins opposed in all of the Cu–Cu pairs at 2.89 Å, none of the Fe1–Fe1 pairs at 2.94 Å, half of the Cu–Fe1 pairs at 3.03 Å and half of the Cu–Fe2 pairs at 3.42 Å", "energy_meV_per_magnetic_atom": -157}, {"order": "spins opposed in none of the Cu–Cu pairs at 2.89 Å, none of the Fe1–Fe1 pairs at 2.94 Å, all of the Cu–Fe1 pairs at 3.03 Å and none of the Cu–Fe2 pairs at 3.42 Å", "energy_meV_per_magnetic_atom": -142}, {"order": "Cu opposed to Fe (spins opposed in none of the Cu–Cu pairs at 2.89 Å, none of the Fe1–Fe1 pairs at 2.94 Å, all of the Cu–Fe1 pairs at 3.03 Å and all of the Cu–Fe2 pairs at 3.42 Å)", "energy_meV_per_magnetic_atom": -41}, {"order": "parallel spins", "energy_meV_per_magnetic_atom": 0}]}, "measured": ["Measured on CuFe2O4 (I41/amd): saturation magnetisation 0.17 T (298 K, slow-cooled).", "Measured on CuFe2O4 (tetragonal spinel, I41/amd): saturation magnetisation 0.17 T (298 K, slow cooled).", "Measured on CuFe2O4 (phase not stated): saturation magnetisation 0.17 T (saturation).", "Measured on CuFe2O4 (phase not stated): saturation moment per atom 0.186 μB (0 K, annealed at 360 °C).", "Measured on CuFe2O4 (spinel, Fd-3m): saturation moment per atom 0.186 μB (0 K).", "Measured on CuFe2O4 (spinel): saturation moment per atom 0.186 μB."], "ground_state": {"method": "r²SCAN+U", "program": "dft", "energy_above_hull_meV_per_atom": 35}, "notes_on_the_results": {"notes": ["By their coarse meshes of k-points, the list's energies can be several meV off.", "Spins are parallel out to 3.01 Å, and opposed in all of the Cu–Fe2 pairs at 3.39 Å and in all of the Fe1–Fe2 pairs at 3.46 Å.", "This is the lowest state found from 23 collinear starts. The list's distances and energies, per Cu or Fe atom, are from rougher runs with fewer k-points, on the structure relaxed from parallel spins. With the two compared states relaxed and with the full k-points, this state lies 189 meV per Cu or Fe atom below parallel spins. The list leaves out further states.", "The crystal has moments on Cu, which has no U, and in our tests on such compounds the gap in r²SCAN+U was typically a third of HSE06's."]}}